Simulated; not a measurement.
{"formula": "Ca3Y3AgTe8", "space_group": "R-3m", "property": "band gap", "method": {"name": "HSE06, without phonons or spin–orbit coupling, but for the values that name the coupling", "program": "dft", "known_error": "In our tests on 80 compounds of Cu or Ag, HSE06 missed the measured gap by 0.35 eV on average, and was usually too narrow."}, "notes": ["The change that spin–orbit coupling makes to the gap is from HSE06 made self-consistent with it.", "Coordinates of k are in the reciprocal axes of the conventional cell."], "values": {"band_gap_eV": 0.46, "gap_type": "indirect", "valence_top_at": "zone-boundary point k = (0, 0.5, 1)", "conduction_bottom_at": "Γ", "least_direct_gap_eV": 0.64, "least_direct_gap_at": "zone-boundary point k = (0, 0.5, 1)", "band_gap_with_spin_orbit_eV": 0.46, "least_direct_gap_with_spin_orbit_eV": 0.64}, "structure": {"cell": {"a": 8.76, "c": 21.664}, "sites": [["Ag", "3a", 0, 0, 0], ["Ca", "9d", 0.5, 0, 0.5], ["Y", "9e", 0.5, 0, 0], ["Te", "6c", 0, 0, 0.2517], ["Te", "18h", 0.164, 0.836, 0.5858]], "relaxed_in": "r²SCAN+rVV10", "starting_structure": "a calculated one from the Alexandria database"}, "ground_state": {"method": "r²SCAN+rVV10", "program": "dft", "energy_above_hull_meV_per_atom": 98, "band_gap_eV": 0.07, "band_gap_with_spin_orbit_eV": 0.07, "magnetic_order": "none"}, "notes_on_the_results": {"notes": ["The coupling changes the ground state's gap by at most a third, and on average narrows its direct gaps by under a third of the least one, so the bands are taken not to be inverted by it."]}, "run_times": {"this_property": ["HSE06 single point with band energies, 6 runs (15 atoms): from 29 s (16 k-points, bands at 1 k-point) to 97 s (16 k-points, bands at 12 k-points) on 16 vCPUs (AMD EPYC), summing to 5.2 min.", "HSE06 single point, 2 runs (15 atoms): 17 s (16 k-points) and 26 s (3×3×3 k-mesh) on 16 vCPUs (AMD EPYC).", "HSE06+SOC single point with band energies, 4 runs (15 atoms, 3×3×3 k-mesh): from 3.7 min (bands at 1 k-point) to 10 min (bands at 11 k-points) on 16 vCPUs (AMD EPYC), summing to 29 min.", "Together these used 9.4 vCPU-hours."]}}